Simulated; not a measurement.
{"formula": "Y6Zn23P", "space_group": "Fm-3m", "property": "vacancy", "of": {"defect": "Y vacancy", "charge": 0}, "method": {"name": "r²SCAN supercell, relaxed in a fixed cell", "program": "dft", "known_error": "In 25 pure metals the vacancy's energy was 0.3 eV from the measured one on average and up to 1.1 eV off; no alloy or metallic compound was checked, and of magnetic compounds only two oxides, whose O vacancies were 0.3 and 0.9 eV too high."}, "notes": ["It is in a supercell of 60 atoms that repeats every 8.9 Å.", "Its cell was run without spin, so no moment was looked for.", "In the compound the chemical potential of Y is at most its element's, and wherever it is lower, the vacancy costs less by as much."], "structure": {"cell": {"a": 12.655}, "sites": [["Y", "24e", 0.2864, 0, 0], ["Zn", "4a", 0, 0, 0], ["Zn", "24d", 0, 0.25, 0.25], ["Zn", "32f", 0.1254, 0.1254, 0.1254], ["Zn", "32f", 0.3276, 0.3276, 0.3276], ["P", "4b", 0.5, 0.5, 0.5]], "relaxed_in": "r²SCAN", "starting_structure": "a guess, made by putting other elements into another crystal's structure, and relaxing or resizing it with learned potentials"}, "values": {"formation_energy_with_its_atom_put_in_its_element_eV": 3.34, "the_same_with_no_atom_moved_eV": 3.72, "element_as": "hcp Y (space group P6_3/mmc, ferromagnetic in r²SCAN, unlike the real metal; the moments lower that metal by about 40 meV per Y atom)", "change_of_net_moment_muB": null}, "ground_state": {"method": "r²SCAN", "program": "dft", "energy_above_hull_meV_per_atom": 0, "magnetic_order": "none"}, "notes_on_the_results": {"notes": ["Relaxing moves the nearest atoms: 1 P by 0.15 Å inwards; 12 Zn by between 0.31 Å inwards and 0.02 Å outwards.", "A learned potential (PET-OMat) gave DFT its first guess, and found no other low minimum by pushing the atoms around this vacancy. From the undistorted crystal, DFT reached the same energy."]}, "run_times": {"this_property": ["The learned potential PET-OMat, relaxations of a supercell with a vacancy (59 atoms, 1 defect position): 65 s on 16 vCPUs (AMD EPYC).", "r²SCAN relaxation in a fixed cell, 3 runs (3×3×3 k-mesh): from 52 s (59 atoms, 4 steps) to 53 s (60 atoms, 4 steps) on 16 vCPUs (AMD EPYC), summing to 2.6 min.", "r²SCAN single point, 3 runs: from 12 s (30 atoms, 300 k-points) to 2.3 min (59 atoms, 150 k-points) on 16 vCPUs (AMD EPYC), summing to 2.9 min.", "r²SCAN single point (30 atoms, 54 k-points): 22 s on 4 vCPUs (AMD EPYC).", "Together these used 1.8 vCPU-hours.", "Its runs, timed or not, include those on the perfect crystal, but not any shared ones behind its element's energy."]}}